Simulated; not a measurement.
{"formula": "NiPd6Sb", "space_group": "C2/m", "property": "magnetic ground state among collinear orders", "method": {"name": "r²SCAN", "program": "dft", "known_error": "On metals of V to Ni other than oxides and halides in our tests, it told rightly whether a magnet has a net moment or is an antiferromagnet in 82 of 96, made strong magnets' net moments 14% too large on average, and gave moments to 13 of 22 that have no magnetic order. Its competing phases and elements may have used any of our builds. Put on one zero, their energies agreed within 0.13 meV per atom in nine of ten, but about one magnetic run in fifty ended in another state."}, "notes": ["The moments are spins alone, and a site's is that within a sphere whose radius is about 0.4 of its atom's shortest bond.", "A label such as Pd1 counts that element's sites, in the structure's order.", "The values with spin–orbit coupling rest on a further run, with no atom moved and the spins started along c. All the others leave it out.", "Moments that are too large can reverse the polarisation's sign, as they do in iron.", "In our tests r²SCAN made most magnetic metals' net moments too large, a few by over half. A weak moment can be several times too large, and even a large one may not be real."], "caution": "Some of these results are doubtful; see the notes after them.", "structure": {"cell": {"a": 8.549, "b": 4.077, "c": 7.852, "beta": 117.49}, "sites": [["Ni", "2a", 0, 0, 0], ["Pd", "4i", 0.236, 0, 0.8753], ["Pd", "4i", 0.2545, 0, 0.372], ["Pd", "4i", 0.4947, 0, 0.7704], ["Sb", "2c", 0, 0, 0.5]], "relaxed_in": "r²SCAN", "starting_structure": "a calculated one from the Alexandria database"}, "values": {"magnetic_order": "ferromagnetic", "kind_of_order_is_decided_in_this_method": false, "net_moment_μB_per_formula_unit": 1.5, "magnetisation_T": 0.14, "site_moments_μB": {"Ni": 1.21, "Pd1": 0.08, "Pd3": 0.08}, "spin_polarisation_at_fermi_level_percent": -20, "with_spin_orbit": {"sizes_of_spin_moments_μB": {"Ni": 1.2}, "net_spin_moment_μB_per_formula_unit": 1.49}, "without_it_on_the_same_k_points": {"sizes_of_spin_moments_μB": {"Ni": 1.21}, "net_spin_moment_μB_per_formula_unit": 1.5}, "list_of_orders": [{"order": "parallel spins", "energy_meV_per_magnetic_atom": 0}, {"order": "spins opposed in none of the Ni–Ni pairs at 4.08 Å, none at 4.74 Å and all at 7.29 Å", "energy_meV_per_magnetic_atom": 1.0}, {"order": "spins opposed in none of the Ni–Ni pairs at 4.08 Å, half at 4.74 Å and all at 7.29 Å", "energy_meV_per_magnetic_atom": 15.0}, {"order": "spins opposed in none of the Ni–Ni pairs at 4.08 Å, all at 4.74 Å and all at 7.29 Å", "energy_meV_per_magnetic_atom": 27}, {"order": "spins opposed in all of the Ni–Ni pairs at 4.08 Å, half at 4.74 Å and half at 7.29 Å", "energy_meV_per_magnetic_atom": 39}]}, "ground_state": {"method": "r²SCAN", "program": "dft", "energy_above_hull_meV_per_atom": 38}, "notes_on_the_results": {"notes": ["By their coarse meshes of k-points, the list's energies can be several meV off.", "The polarisation is averaged over about 0.1 eV, and is negative since it favours the minority spin.", "The magnetic order is undecided, since the lowest states are too close to rank with confidence. One of them has opposed spins and no net moment, and the values are for another.", "No state is clearly lower than this one, of those found from seven collinear starts. The list's distances and energies, per Ni, are from rougher runs with fewer k-points, on the structure relaxed from parallel spins. With the full k-points, and relaxed only where that promised a gain, the best other state lies 0.2 meV per Ni lower. That is so slight that parallel spins are shown by convention. The list leaves out further states, from +29 up."]}}